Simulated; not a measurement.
{"material": "LaSn₃ on GaSb(001)", "family": "metallic compounds on III–V and II–VI semiconductors", "design": {"semiconductor": "GaSb", "face": "(001)", "contact": "LaSn3"}, "name": "LaSn₃ on GaSb(001)", "semiconductor": "GaSb", "semiconductor_face": "(001)", "contact": "LaSn3", "contact_structure": "relaxed from COD 5910073", "contact_space_group": "Pm-3m", "spin": "none, so any magnetic order is left out", "terminating_element": null, "segregated_element": null, "method": "Periodic cells of alternating semiconductor and contact, each with two interfaces and its own orientation of the contact, which takes the strain. The learned potential PET-MAD chose each cell's endings and arrangement. Our DFT code then relaxed all but the semiconductor's middle in r²SCAN (PAW, 480 eV). A barrier joins r²SCAN's Fermi level to the bulk's HSE06 band edges through the electrostatic potential in that middle, with spin–orbit coupling in the valence edge. It and the interface energy are means of the cell's two interfaces. The interface energy is against the bulk semiconductor and the strained contact, whose strain energy is the learned potential's, at the chemical potentials given, and against the pure element for any added atoms. A relaxation has settled once its forces are under 0.12 eV/Å and the next step promises under 0.03 eV, or once they are under 0.35 eV/Å and two steps have gained under 0.03 eV.", "check_against_measurements": {"summary": "This method failed its comparison with measurements on such contacts. Against 47 published barriers of cleanly laid contacts on III–V crystals, nearly all pure metals and two on an antimony-covered face, it was 0.30 eV off (root mean square), and 0.19 eV too low on average. The difference between two contacts on one crystal was 0.22 eV off, which is worse than the 0.17 eV of predicting none, though the difference between two semiconductors under one metal did beat that. These compounds, the ordered alloys and interface energies are unchecked. So these values are this method's, and aren't known to be a real contact's.", "properties": {}}, "notes": ["with one cell, the barrier is that of the arrangement found, and another search could give a different one", "every interface is clean and at 0 K; the search lets the outer 3 to 4 Å of each crystal mix, which for a reactive metal can take up most or all of the contact, as that may be only 11 Å thick", "the search is short and can miss the lowest arrangement, and the barriers have no image lowering or band bending", "the k-mesh is shifted to leave out the zone's centre, so states at a band's very edge aren't sampled; a negative barrier means that the Fermi level lies in the band, and its size is rough", "VASP supplied the band edges' small steps from the k-mesh to the true extrema, and the spin–orbit shift"], "caution": "Some of these results are doubtful; see the notes after them.", "electron_barrier_eV": 0.23, "hole_barrier_eV": 0.31, "hse06_band_gap_eV": 0.54, "interface_energy_J_per_m2": 0.02, "values_are": "means over the cells", "cells_without_a_result": 0, "barrier_standard_error_eV": 0.3, "barrier_standard_error_is": "from the difference between a cell's two interfaces", "chemical_potentials_against_the_elements_eV": {"Ga": -0.23, "Sb": -0.23, "La": -1.31, "Sn": -0.44}, "cells": [{"contact_face": "(100)", "contact_strains_percent": [1.0, 1.0], "area_angstrom2": 94.0, "formula": "Ga35La17Sb41Sn34", "electron_barrier_eV": 0.23, "hole_barrier_eV": 0.31, "interface_energy_J_per_m2": 0.02, "rough_electron_barriers_at_the_semiconductors_upper_and_lower_faces_from_the_field_in_its_middle_eV": [-0.07, 0.53], "k_mesh": [4, 4, 1], "largest_force_eV_per_angstrom": 0.062, "relaxation_settled": true, "thickest_mixed_layer_angstrom": 0.2, "contact_atoms": 51, "contact_atoms_over_3.6_angstrom_from_the_semiconductors": 39, "structure_from_the_learned_potential": {"lattice_angstrom": [[4.336, 8.672, 0.0], [-8.672, 4.336, 0.0], [-2.29, 2.638, 39.426]], "species": ["Sn", "Sn", "Sn", "Sn", "Sn", "Sn", "Sn", "Sn", "Sn", "Sb", "La", "La", "La", "La", "Sb", "Sb", "Sb", "Sb", "Sb", "Ga", "Ga", "Ga", "Ga", "Ga", "Sb", "Sb", "Sb", "Sb", "Sb", "Ga", "Ga", "Ga", "Ga", "Ga", "Sb", "Sb", "Sb", "Sb", "Sb", "Ga", "Ga", "Ga", "Ga", "Ga", "Sb", "Sb", "Sb", "Sb", "Sb", "Ga", "Ga", "Ga", "Ga", "Ga", "Sb", "Sb", "Sb", "Sb", "Sb", "Ga", "Ga", "Ga", "Ga", "Ga", "Sb", "Sb", "Sb", "Sb", "Sb", "Ga", "Ga", "Ga", "Ga", "Ga", "Sb", "Sb", "Sb", "Sb", "Sb", "Ga", "Ga", "Ga", "Ga", "Ga", "Sb", "Sb", "Sb", "Sb", "Sb", "La", "La", "La", "La", "La", "Sn", "Sn", "Sn", "Sn", "Sn", "Sn", "Sn", "Sn", "Sn", "La", "La", "La", "La", "Sn", "Sn", "Sn", "Sn", "Sn", "Sn", "Sn", "Sn", "Sn", "Sn", "Sn", "Sn", "La", "La", "La", "La", "Sn", "Sn", "Sn", "Sn"], "cartesian_positions_angstrom": [[3.067, 6.274, -14.454], [-7.325, 6.712, -14.412], [-6.445, 3.394, -14.342], [2.162, 9.599, -14.38], [-3.184, 4.403, -14.364], [-1.088, 8.568, -14.326], [-0.078, 5.393, -14.319], [-4.231, 7.583, -14.374], [-4.312, 2.156, -12.285], [-8.606, 4.327, -12.138], [-3.317, 9.921, -12.113], [-0.979, 3.044, -12.096], [1.066, 7.413, -11.999], [-5.3, 5.572, -11.982], [-6.486, 8.665, -10.445], [-2.248, 5.056, -9.944], [-2.058, 7.952, -9.937], [2.277, 9.42, -9.811], [-6.62, 3.577, -9.816], [0.14, 4.404, -8.591], [-4.446, 8.607, -8.588], [-4.389, 4.383, -8.436], [0.07, 8.639, -8.426], [-0.0, 0.001, -8.288], [-0.004, 10.849, -6.93], [-4.394, 6.53, -6.892], [-4.368, 10.757, -6.91], [0.034, 2.255, -6.912], [0.061, 6.486, -6.893], [2.168, 6.504, -5.366], [-2.168, 2.168, -5.366], [-2.168, 6.504, -5.366], [-2.168, 10.84, -5.366], [-6.504, 6.504, -5.366], [2.168, 8.672, -3.833], [-2.168, 4.336, -3.833], [-2.168, 8.672, -3.833], [-6.504, 4.336, -3.833], [-6.504, 8.672, -3.833], [-4.336, 8.672, -2.3], [0.0, 0.0, -2.3], [0.0, 4.336, -2.3], [0.0, 8.672, -2.3], [-4.336, 4.336, -2.3], [-4.336, 10.84, -0.766], [0.0, 2.168, -0.766], [0.0, 6.504, -0.766], [0.0, 10.84, -0.766], [-4.336, 6.504, -0.766], [-2.168, 6.504, 0.766], [-2.168, 10.84, 0.766], [-6.504, 6.504, 0.766], [2.168, 6.504, 0.766], [-2.168, 2.168, 0.766], [-2.168, 8.672, 2.3], [-6.504, 4.336, 2.3], [-6.504, 8.672, 2.3], [2.168, 8.672, 2.3], [-2.168, 4.336, 2.3], [0.0, 4.336, 3.833], [0.0, 8.672, 3.833], [-4.336, 4.336, 3.833], [-4.336, 8.672, 3.833], [0.0, 0.0, 3.833], [0.0, 6.504, 5.366], [0.0, 10.84, 5.366], [-4.336, 6.504, 5.366], [-4.336, 10.84, 5.366], [0.0, 2.168, 5.366], [-6.506, 6.481, 6.902], [2.167, 6.499, 6.872], [-2.167, 2.182, 6.9], [-2.171, 6.52, 6.907], [-2.165, 10.829, 6.908], [2.168, 8.663, 8.395], [2.158, 4.336, 8.399], [-2.163, 8.676, 8.464], [-2.146, 4.354, 8.463], [-6.526, 4.317, 8.473], [-4.375, 8.713, 9.935], [0.043, 8.641, 9.953], [0.051, 4.372, 9.984], [-4.331, 4.335, 9.956], [4.27, 8.638, 9.981], [-0.029, 2.159, 11.601], [-4.27, 2.099, 11.606], [-4.345, 6.591, 11.589], [-4.404, 10.799, 11.653], [0.072, 6.538, 11.654], [-6.474, 4.328, 12.604], [-2.209, 4.406, 12.558], [-2.136, 8.745, 12.79], [2.098, 4.22, 12.986], [2.259, 8.625, 13.01], [-4.274, 8.694, 15.532], [-0.513, 4.137, 15.285], [-4.082, 3.482, 15.261], [-2.012, 6.708, 15.273], [0.086, 1.092, 15.368], [-2.72, 11.37, 15.368], [0.158, 8.826, 15.435], [-5.681, 6.068, 15.328], [1.812, 6.192, 15.516], [-1.123, 10.295, 18.098], [2.939, 8.08, 17.936], [-3.554, 5.791, 18.024], [1.178, 3.721, 17.989], [-6.77, 4.719, 17.927], [-2.16, 2.701, 17.783], [-4.376, 9.163, 18.434], [-0.296, 6.896, 17.869], [-4.375, 3.665, 20.408], [-0.14, 1.554, 20.23], [-2.215, 7.94, 20.293], [2.009, 5.977, 20.391], [-3.396, 11.421, 20.326], [1.037, 9.218, 20.364], [-5.53, 6.848, 20.405], [-1.241, 4.638, 20.192], [-1.3, 10.156, 22.645], [3.222, 8.146, 22.734], [-3.274, 5.832, 22.707], [0.953, 3.689, 22.609], [-6.537, 4.8, 22.816], [-2.316, 2.6, 22.744], [-4.498, 9.128, 22.588], [-0.038, 6.971, 22.672]]}, "structure_relaxed_in_r2scan": {"lattice_angstrom": [[4.336, 8.672, 0.0], [-8.672, 4.336, 0.0], [-2.569, 2.787, 39.647]], "species": ["Sn", "Sn", "Sn", "Sn", "Sn", "Sn", "Sn", "Sn", "Sn", "Sb", "La", "La", "La", "La", "Sb", "Sb", "Sb", "Sb", "Sb", "Ga", "Ga", "Ga", "Ga", "Ga", "Sb", "Sb", "Sb", "Sb", "Sb", "Ga", "Ga", "Ga", "Ga", "Ga", "Sb", "Sb", "Sb", "Sb", "Sb", "Ga", "Ga", "Ga", "Ga", "Ga", "Sb", "Sb", "Sb", "Sb", "Sb", "Ga", "Ga", "Ga", "Ga", "Ga", "Sb", "Sb", "Sb", "Sb", "Sb", "Ga", "Ga", "Ga", "Ga", "Ga", "Sb", "Sb", "Sb", "Sb", "Sb", "Ga", "Ga", "Ga", "Ga", "Ga", "Sb", "Sb", "Sb", "Sb", "Sb", "Ga", "Ga", "Ga", "Ga", "Ga", "Sb", "Sb", "Sb", "Sb", "Sb", "La", "La", "La", "La", "La", "Sn", "Sn", "Sn", "Sn", "Sn", "Sn", "Sn", "Sn", "Sn", "La", "La", "La", "La", "Sn", "Sn", "Sn", "Sn", "Sn", "Sn", "Sn", "Sn", "Sn", "Sn", "Sn", "Sn", "La", "La", "La", "La", "Sn", "Sn", "Sn", "Sn"], "cartesian_positions_angstrom": [[3.1, 6.158, -14.5], [-7.315, 6.797, -14.485], [-6.408, 3.331, -14.418], [2.25, 9.649, -14.436], [-3.212, 4.307, -14.378], [-0.972, 8.683, -14.379], [0.044, 5.385, -14.399], [-4.217, 7.568, -14.357], [-4.276, 2.148, -12.35], [-8.555, 4.332, -12.193], [-3.278, 9.933, -12.126], [-0.962, 3.036, -12.102], [1.248, 7.441, -12.047], [-5.385, 5.557, -11.992], [-6.491, 8.667, -10.441], [-2.267, 5.049, -9.932], [-2.076, 7.939, -9.916], [2.244, 9.467, -9.786], [-6.609, 3.516, -9.792], [0.131, 4.396, -8.57], [-4.449, 8.604, -8.571], [-4.404, 4.37, -8.419], [0.068, 8.648, -8.415], [-0.018, -0.01, -8.338], [-0.01, 10.844, -6.901], [-4.396, 6.524, -6.887], [-4.367, 10.764, -6.909], [0.031, 2.231, -6.915], [0.058, 6.486, -6.891], [2.168, 6.504, -5.366], [-2.168, 2.168, -5.366], [-2.168, 6.504, -5.366], [-2.168, 10.84, -5.366], [-6.504, 6.504, -5.366], [2.168, 8.672, -3.833], [-2.168, 4.336, -3.833], [-2.168, 8.672, -3.833], [-6.504, 4.336, -3.833], [-6.504, 8.672, -3.833], [-4.336, 8.672, -2.3], [0.0, 0.0, -2.3], [0.0, 4.336, -2.3], [0.0, 8.672, -2.3], [-4.336, 4.336, -2.3], [-4.336, 10.84, -0.766], [0.0, 2.168, -0.766], [0.0, 6.504, -0.766], [0.0, 10.84, -0.766], [-4.336, 6.504, -0.766], [-2.168, 6.504, 0.766], [-2.168, 10.84, 0.766], [-6.504, 6.504, 0.766], [2.168, 6.504, 0.766], [-2.168, 2.168, 0.766], [-2.168, 8.672, 2.3], [-6.504, 4.336, 2.3], [-6.504, 8.672, 2.3], [2.168, 8.672, 2.3], [-2.168, 4.336, 2.3], [0.0, 4.336, 3.833], [0.0, 8.672, 3.833], [-4.336, 4.336, 3.833], [-4.336, 8.672, 3.833], [0.0, 0.0, 3.833], [0.0, 6.504, 5.366], [0.0, 10.84, 5.366], [-4.336, 6.504, 5.366], [-4.336, 10.84, 5.366], [0.0, 2.168, 5.366], [-6.497, 6.464, 6.894], [2.171, 6.475, 6.881], [-2.16, 2.156, 6.884], [-2.161, 6.495, 6.9], [-2.163, 10.818, 6.896], [2.223, 8.644, 8.385], [2.207, 4.299, 8.416], [-2.112, 8.654, 8.444], [-2.1, 4.316, 8.43], [-6.474, 4.297, 8.444], [-4.297, 8.652, 9.932], [0.111, 8.619, 9.933], [0.08, 4.266, 9.977], [-4.268, 4.258, 9.924], [4.351, 8.639, 9.956], [0.069, 2.077, 11.643], [-4.164, 2.084, 11.59], [-4.244, 6.454, 11.538], [-4.267, 10.811, 11.594], [0.18, 6.468, 11.594], [-6.362, 4.256, 12.758], [-2.06, 4.333, 12.681], [-2.029, 8.61, 12.64], [2.296, 4.241, 12.825], [2.342, 8.55, 13.072], [-4.081, 8.501, 15.285], [-0.053, 3.965, 15.152], [-4.151, 4.077, 15.404], [-1.885, 6.463, 15.308], [0.322, -0.147, 15.489], [-2.037, 10.731, 15.094], [0.174, 8.753, 15.488], [-6.225, 6.322, 15.5], [2.037, 6.077, 15.635], [-1.361, 10.425, 18.206], [2.688, 8.218, 18.111], [-3.79, 6.061, 18.095], [0.789, 3.89, 18.239], [-6.986, 4.938, 18.148], [-2.473, 2.855, 17.878], [-4.678, 9.37, 18.07], [-0.469, 7.036, 17.922], [-4.462, 3.772, 20.467], [-0.343, 1.657, 20.465], [-2.474, 8.153, 20.428], [1.966, 6.01, 20.532], [-3.666, 11.405, 20.445], [0.841, 9.421, 20.518], [-5.684, 7.234, 20.521], [-1.522, 4.756, 20.424], [-1.436, 10.41, 22.8], [2.955, 8.218, 22.9], [-3.631, 5.98, 22.845], [0.79, 3.842, 22.826], [-6.84, 4.94, 22.86], [-2.478, 2.774, 22.819], [-4.646, 9.28, 22.883], [-0.339, 7.115, 22.793]]}}], "notes_on_the_results": {"notes": ["in cell 1 the two interfaces together are rich in the semiconductor's anions, as the search could choose among a face's endings and add atoms; a real contact with fewer to draw on could have another barrier", "the chemical potentials given are in the middle of the range that the two crystals allow; the search could add or remove atoms at those, as if from a reservoir, and the interface energy includes what that gained; had the two crystals been their only source, with pure elements left over, the same cells would give about 0.8 J/m², or less if those elements reacted in turn", "at electron barriers under 0.20 eV the Fermi level is inside r²SCAN's own conduction band, whose electrons may hold the barrier up", "the calculated gap is 0.2 to 0.4 eV narrower than the measured one"]}, "run_times": ["structure search with the learned potential PET-MAD (127 atoms): 746 s on 16 vCPUs (AMD EPYC).", "r²SCAN relaxation in our DFT code (127 atoms): 431 s on 16 vCPUs (AMD EPYC).", "r²SCAN single point in our DFT code (127 atoms): 563 s on 60 vCPUs (AMD EPYC)."]}